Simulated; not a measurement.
{"formula": "NaTa3O8", "space_group": "Ibam", "property": "point defect", "of": {"defect": "Mn on Ta's site", "site": ["Ta", "8j", 0.2395, 0.2628, 0]}, "method": {"name": "DD-RSH-CAM supercell at one k-point, with the atoms held where r²SCAN left them after a search in PBEsol, and corrected for its size", "program": "VASP 6.6.1, with our DFT code for the band gap and the permittivities, and pydefect 0.10.1 for the correction", "known_error": "Only four levels of V to Ni in semiconductors were checked, which were 0.5 eV from measured ones on average and up to 1.2."}, "notes": ["Only the nearest neighbours are listed, so longer bonds may be left out.", "The remaining notes are on the crystal's structure and ground state.", "A real form can lie above another if it is made at high pressure or temperature. DFT can also misrank two forms, as r²SCAN puts rutile above anatase, and hcp Co above bcc.", "In a wide-gap oxide of Ti, V, Nb, Ta, Mo or W, the gap in r²SCAN is typically 0 to 15% below the measured edge of absorption, by our tests."], "caution": "Some of these results are doubtful; see the notes after them.", "values": {"host_band_gap_eV": 5.22, "stable_charges": null, "transition_levels": [{"charges": "+2/-1", "above_valence_band_eV": null, "below_conduction_band_eV": null}, {"charges": "-1/-2", "above_valence_band_eV": null, "below_conduction_band_eV": null}, {"charges": "-2/-3", "above_valence_band_eV": null, "below_conduction_band_eV": null}]}, "structure": {"cell": {"a": 7.244, "b": 10.411, "c": 7.024}, "sites": [["Na", "4a", 0, 0, 0.25], ["Ta", "4b", 0.5, 0, 0.25], ["Ta", "8j", 0.2395, 0.2628, 0], ["O", "8j", 0.0112, 0.8272, 0], ["O", "8j", 0.115, 0.4298, 0], ["O", "16k", 0.1947, 0.358, 0.2968]], "relaxed_in": "r²SCAN", "starting_structure": "a measured one from the Crystallography Open Database"}, "ground_state": {"method": "r²SCAN", "program": "our DFT code", "energy_above_hull_meV_per_atom": 8, "magnetic_order": "none"}, "notes_on_the_results": {"notes": ["Charges from +2 to −4 were calculated, in a supercell of 96 atoms whose images lie 10.1 Å apart. There, at one mean-value k-point, away from Γ, VASP relaxed 46 defect structures with PBEsol, and then, with r²SCAN, the best at each charge that the defect held. A relaxation stops, often at its first step in the second functional, once it is predicted to gain under 4 meV more in the first or 8 meV in the second, and that gain is counted. One that runs out of steps may have up to 50 meV left. The size correction (after Kumagai and Oba) uses a static permittivity of 22 to 74 by axis. Of two sites it is on the one that is lowest at a charge of +2, by 1.11 eV in PBEsol. Its other charges were started only there, and on another site its levels may differ.", "VASP then ran DD-RSH-CAM on seven of the defect's structures and on the perfect cell, with the atoms held. Those are the states that were stable in r²SCAN or might become so, with any other spin that lay lowest in PBEsol but that neither of the two could hold, and the hybrid hasn't tested any other charge. The valence-band top is the perfect cell's highest level, moved by r²SCAN's step from its k-point to the true top, and the gap of 5.2 eV is DD-RSH-CAM's by our DFT code. These values leave out spin–orbit coupling, which hardly changes the ground state's gap. DD-RSH-CAM's share of exact exchange falls from 100% at short range to 19% at long range, which is the inverse of the crystal's electronic permittivity, and is half way between at 0.3 Å. Where a band edge is made of d levels whose shell isn't full, DD-RSH-CAM's gap can be far too wide: by 1 to 3 eV in the monoxides from MnO to NiO (Liu et al., 2020, J. Phys.: Condens. Matter 32, 015502). In our tests it is 0.7 eV too wide in TiO₂, whose shell is empty, and in LiCoO₂, whose cobalt has no moment, it is 6.5 eV where HSE06 gives 4.2.", "As the Fermi level rises through the gap, the defect's charge seems to go from +2 to −1, then −2, then −3. (+2/−1) isn't settled, and came out 1.04 eV above the valence-band top and 4.19 eV below the conduction-band bottom. It takes more than one electron at once (negative U), and there the charge +1 lies 0.86 eV higher and 0 lies 0.43 eV higher. (−1/−2) isn't settled, and came out 1.73 eV above the valence-band top and 3.49 eV below the conduction-band bottom. (−2/−3) isn't settled, and came out 3.45 eV above the valence-band top and 1.78 eV below the conduction-band bottom.", "Counting from the valence-band top, the study from r²SCAN's energies, in HSE06's gap of 4.2 eV, has (+2/+1) at 0.63 eV; (+1/0) at 0.79 eV; (0/−1) at 1.22 eV; (−1/−2) at 2.54 eV; (−2/−3) at 3.63 eV. That puts (+2/+1) 3.60 eV, (+1/0) 3.44 eV, (0/−1) 3.02 eV, (−1/−2) 1.69 eV and (−2/−3) 0.60 eV below HSE06's conduction-band bottom.", "At a charge of +2, with two unpaired electrons and 52% of the atoms' spin on one Mn, it has 6 O at 1.72 to 2.11 Å, where Ta had 7 O at 1.93 to 2.33 Å (of which 1 O is now 3.03 Å away), and lies 0.4 Å off the site. At a charge of −1, with three unpaired electrons and 85% of the atoms' spin on one Mn, it has 6 O at 1.82 to 2.16 Å, where Ta had 7 O at 1.93 to 2.33 Å (of which 1 O is now 2.86 Å away). At a charge of −2, with four unpaired electrons and 95% of the atoms' spin on one Mn, it has 5 O at 1.90 to 2.00 Å, where Ta had 7 O at 1.93 to 2.33 Å (of which 2 O are now 2.56 to 2.60 Å away). At a charge of −3, with five unpaired electrons and 96% of the atoms' spin on one Mn, it has 5 O at 2.01 to 2.21 Å, where Ta had 7 O at 1.93 to 2.33 Å (of which 2 O are now 2.56 Å away).", "In DD-RSH-CAM some of the charge is in a band at a charge of −4, so that state is left out.", "At a charge of +2, DD-RSH-CAM leaves a force of 4.4 eV/Å, net of any in the perfect cell, on an atom, so that state might gain up to some tenths of an eV by relaxing.", "Where Mn has a partly filled d or f shell, its levels are less sure, since its structures and spins come from semilocal functionals, and a hybrid too can misplace such a shell. At a charge of +2 the host's own atoms have taken moments in the hybrid, which the runs without spin lack. That can make it far too stable, so these levels and energies can't be trusted.", "These further numbers aren't settled. A state at a charge of −4 isn't counted, since some of the charge is in a band. If it is counted, then by DD-RSH-CAM's own states, at +2, +1, 0, −1, −2, −3 and −4, (−3/−4) lies 0.18 eV below the conduction-band bottom. The energy of so spread an electron depends on the cell. At its one k-point, the perfect crystal's lowest empty level lies 0.00 eV above the conduction-band bottom, and the electron gains up to 0.34 eV by exchange with itself.", "In r²SCAN another spin lay about as low at a charge of +1. The hybrid may not have been run with that spin, so such a charge may be more stable than it seems here.", "The remaining notes are on the crystal's structure and ground state.", "The crystal lies 8 meV per atom above another structure of this formula, one built by analogy with a form of LiTa₃O₈, in space group C2/c."]}, "run_times": {"this_property": ["Our DFT code, r²SCAN DFPT permittivity and Born charges with their ground state (24 atoms, 48 k-points, further k-points of its own for the field's response): 20 s on 4 vCPUs (AMD EPYC 9R45).", "Our DFT code, RPA@r²SCAN dielectric matrix at one q-point with its ground state (24 atoms, 4 k-points, 1,105 empty bands, 150 eV screening cutoff): 33 s on 16 vCPUs (Intel Xeon).", "Our DFT code, DD-RSH-CAM single point (24 atoms, 3×3×3 k-mesh): 33 s on 16 vCPUs (Intel Xeon).", "Our DFT code, DD-RSH-CAM's screened stand-in single point with band energies (24 atoms, 3×3×3 k-mesh, bands at 3 k-points): 65 s on 16 vCPUs (Intel Xeon).", "Our DFT code, r²SCAN single point (24 atoms, 48 k-points): 17 s on 4 vCPUs (Intel Xeon Platinum 8488C).", "Our DFT code, HSE06 single point with band energies (24 atoms, 3×3×3 k-mesh, bands at 3 k-points): 69 s on 16 vCPUs (Intel Xeon).", "Our DFT code, r²SCAN single point with band energies (24 atoms, 4×4×4 k-mesh, bands at 4 k-points): 18 s on 4 vCPUs (Intel Xeon).", "Our DFT code, r²SCAN DFPT Γ-point phonons, permittivity and Born charges with their ground state (24 atoms, 48 k-points, further k-points of its own for the field's response): 2.7 min on 4 vCPUs (Intel Xeon 6975P-C).", "pydefect, finite-size charge corrections, 54 runs: 2 to 4 s each on 4 vCPUs, summing to 2.2 min.", "Its runs, timed or not, include those on the perfect crystal, and the semilocal search for the defect's structures."]}}